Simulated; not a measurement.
{"formula": "CaCuSb", "space_group": "P6_3/mmc", "property": "point defect", "of": {"defect": "Cu on Ca's site"}, "method": {"name": "HSE06 supercell at one k-point, with the atoms held where r²SCAN left them after a search in PBEsol, and corrected for its size", "program": "VASP 6.6.1, with our DFT code for the band gap and the permittivities, and pydefect 0.10.1 for the correction", "known_error": "This sort of defect wasn't checked systematically, but donors' levels deeper than 0.1 eV were 0.3 eV from measured ones on average, and anion vacancies' 0.5 eV; those tests had no host whose gap r²SCAN closes."}, "notes": ["Charges from +1 to −3 were calculated, in a supercell of 48 atoms whose images lie 11.3 Å apart. There, at one mean-value k-point, away from Γ, VASP relaxed 13 defect structures with PBEsol, and then, with r²SCAN, the best at each charge that the defect held. A relaxation stops, often at its first step in the second functional, once it is predicted to gain under 4 meV more in the first or 8 meV in the second, and that gain is counted. One that runs out of steps may have up to 50 meV left. The size correction (after Kumagai and Oba) uses a static permittivity of 18 to 24 by axis, from our DFT code's perturbation theory with r²SCAN. That functional gives this crystal next to no gap, so the permittivity is a rough one, from a coarse k-mesh that avoids the points of high symmetry, and with the response to a field in HSE06.", "Where Cu has a partly filled d or f shell, its levels are less sure, since its structures and spins are r²SCAN's, and a hybrid too can misplace such a shell.", "A shallow level's depth isn't the hybrid's own, since the model takes its mass and permittivity from the study in r²SCAN."], "caution": "Some of these results are doubtful; see the notes after them.", "values": {"host_band_gap_eV": 0.29, "stable_charges": [0, -1], "transition_levels": [{"charges": "0/-1", "above_valence_band_eV": 0.0, "below_conduction_band_eV": 0.29, "kind": "shallow acceptor"}]}, "structure": {"cell": {"a": 4.432, "c": 8.241}, "sites": [["Ca", "2a", 0, 0, 0], ["Cu", "2c", "1/3", "2/3", 0.25], ["Sb", "2d", "1/3", "2/3", 0.75]], "relaxed_in": "r²SCAN", "starting_structure": "a measured one from the Crystallography Open Database"}, "ground_state": {"method": "r²SCAN", "program": "our DFT code", "energy_above_hull_meV_per_atom": 0, "magnetic_order": "none"}, "notes_on_the_results": {"notes": ["VASP then ran HSE06 on two of the defect's structures and on the perfect cell, with the atoms held. Those are the states that were stable in r²SCAN or might become so, and the hybrid hasn't tested any other charge. The valence-band top is the perfect cell's highest level, moved by r²SCAN's step from its k-point to the true top, and the gap of 0.3 eV is HSE06's by our DFT code. Spin–orbit coupling is left out, and may narrow that gap by up to a few tenths of an eV.", "As the Fermi level rises through the gap, the defect's charge goes from 0 to −1. (0/−1) is shallow: no deeper state of its hole was found, and a hydrogen-like model with a calculated band mass of 0.17 free-electron masses binds it by under 0.01 eV. No positive state was found to be stable in the gap.", "Counting from the valence-band top, the study from r²SCAN's energies, in the same gap, has (0/−1) shallow, under 0.01 eV from the valence-band top by a hydrogen-like model.", "At a charge of −1, it has 3 Cu at 2.46 to 2.89 Å, 3 Sb at 2.57 to 2.88 Å and 4 Ca at 3.26 to 4.63 Å, where Ca had 6 Cu at 3.29 Å, 6 Sb at 3.29 Å and 8 Ca at 4.12 to 4.43 Å (of which 4 Ca are now 4.40 to 5.70 Å away, 3 Cu are now 3.96 to 4.50 Å away and 3 Sb are now 4.08 to 4.44 Å away), and lies 1.4 Å off the site.", "In HSE06 some of the charge is in a band at a charge of 0, so that state is left out.", "These further numbers aren't settled. A state at a charge of 0 isn't counted, since some of the charge is in a band. If it is counted, then by HSE06's own states, at 0 and −1, (0/−1) lies 0.38 eV inside the valence band. The energy of so spread a hole depends on the cell. At its one k-point, the perfect crystal's highest filled level lies 0.68 eV below the valence-band top, and the hole gains up to 0.12 eV by exchange with itself.", "With so narrow a gap in r²SCAN the bands are far from parabolic, so the band mass is rough, and so is a shallow level's depth. Only the nearest neighbours are listed, so longer bonds may be left out.", "In r²SCAN the crystal's bands meet or nearly do, so its step to the valence-band top is rough.", "The remaining notes are on the crystal's structure and ground state.", "The ground state's bands, in r²SCAN, touch or overlap only slightly, and that functional can close a real gap.", "Spin–orbit coupling takes the ground state's density of states at the Fermi level from 0.02 to 0.06 per eV per atom."]}, "run_times": {"this_property": ["Our DFT code, r²SCAN single point (6 atoms, 75 k-points): 5 s on 4 vCPUs (AMD EPYC).", "Our DFT code, HSE06 single point with band energies (6 atoms, 144 k-points, bands at 1 k-point): 30 s on 16 vCPUs (AMD EPYC).", "Our DFT code, r²SCAN single point with band energies (6 atoms, 196 k-points, bands at 4 k-points): 7 s on 4 vCPUs (AMD EPYC).", "Our DFT code, r²SCAN DFPT permittivity and Born charges with their ground state, stopped by an error (6 atoms, 75 k-points): 64 s on 16 vCPUs (AMD EPYC).", "Our DFT code, HSE06 DFPT permittivity and Born charges with their ground state (6 atoms, 75 k-points): 12 min on 16 vCPUs (AMD EPYC).", "Our DFT code, r²SCAN DFPT Γ-point phonons with their ground state (6 atoms, 75 k-points): 8.6 min on 4 vCPUs (AMD EPYC).", "pydefect, finite-size charge corrections, 13 runs: 2 to 3 s each on 4 vCPUs, summing to 27 s.", "Its runs, timed or not, include those on the perfect crystal, and the semilocal search for the defect's structures."]}}